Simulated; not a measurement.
{"material": "amorphous As₂₃Ge₁₁Se₆₆", "nominal_atomic_percent": {"As": 23.0, "Ge": 11.0, "Se": 66.0}, "how_its_cells_were_made": "A learned potential (a NEP) cooled 6 melts of about 100 atoms (starting temperature 1200 K) at 0.7 K/ps, under 0.3 GPa, and another, PET-MAD, annealed them. VASP, in r²SCAN+rVV10 without spin, then relaxed each glass's atoms and volume at 0 K. The melts were cooled under a load, which was chosen to bring six trial glasses near their measured densities. So fast a quench leaves more disorder than a real glass has, and the composition may really crystallise or unmix.", "cells": 6, "density": {"method": "The volume that VASP's r²SCAN+rVV10 gave after the learned potential's quench.", "known_error": "It was about 4% under the measured density in 32 chalcogenide glasses and films.", "g_per_cm3": 4.31}, "thermal_conductivity": {"method": "Calculated by the harmonic theory of Allen and Feldman, in r²SCAN+rVV10 without spin, by our plane-wave PAW DFT code. That relaxed each cell's atoms again at its volume, to 0.003 eV/Å, and found its force constants by perturbation theory, at 300 eV and Γ. They were interpolated to 4×4×4 wavevectors, with the long-ranged forces of the Born charges. Those forces are left out in cell 2, where the filled and empty levels at that k-point, which may be a defect's, lie within 0.5 eV, and the levels there are smeared by 0.05 eV. A mode's diffusivity sums its couplings to the others by the heat flux, and we gave that sum's delta function a Gaussian's standard deviation of 0.37 to 0.39 meV, which is four spacings of the lower half of the modes. The modes have Bose–Einstein statistics, and the structure is frozen at every temperature. Anharmonicity, the long free paths of sound waves, any electrons' heat and a film's interfaces are left out.", "known_error": "It usually reads low, and it failed its check on changes. For about 35 chalcogenide glasses and films at room temperature, it gave a median of about 0.75 of the measured value, and 0.6 to 1.15 for eight in ten. Most bulk selenides read about 0.7, as did Ge₂Sb₂Te₅, the best-measured film, while one laboratory's films and two Te-rich glasses mostly read high. It followed the changes among bulk Ge–Ga–Se glasses, but among like tellurides it did worse than assuming none. Other temperatures are unchecked, and many such glasses soften or crystallise below 600 K.", "numerical_tests": "In tests on about ten chalcogenide cells, another k-point moved the value at 300 K by up to 4%, and the recommended 500 eV by about 1% at most. Leaving out the Born charges' forces lowered it by 2 to 6%. VASP's force constants, with our own sum, gave 7% more in one cell. Twice the atoms moved GeSe₂'s by −1 ± 3%.", "at_300_k_w_per_m_k": 0.142, "its_standard_error_over_the_cells": 0.003, "by_cell_at_300_k_w_per_m_k": {"1": 0.137, "2": 0.153, "3": 0.14, "4": 0.139, "5": 0.145, "6": 0.136}, "thermal_diffusivity_at_300_k_mm2_per_s": 0.108, "by_temperature_w_per_m_k": {"100 K": 0.127, "150 K": 0.135, "200 K": 0.139, "250 K": 0.141, "300 K": 0.142, "400 K": 0.143, "500 K": 0.143, "600 K": 0.143}}, "minimum_thermal_conductivity": {"method": "Cahill and Pohl's formula, for comparison, with the speeds of sound from Voigt's averages of VASP's r²SCAN+rVV10 elastic constants. For those a learned potential proposed how the ions follow a strain.", "known_error": "It reads high. For about 35 chalcogenides, the value at 300 K was a median 1.3 times the measured one, and 1.1 to 2.1 for eight in ten. Such cells' Young's moduli average about 14% under the measured ones, so the speeds are probably a little low.", "longitudinal_and_transverse_speeds_km_per_s": [2.1, 1.11], "at_300_k_w_per_m_k": 0.25, "at_high_temperature_w_per_m_k": 0.25}, "thermodynamics": {"method": "Our harmonic sums over the same r²SCAN+rVV10 modes of our DFT code, at constant volume.", "known_error": "They weren't checked against measurements. They leave out anharmonicity, expansion, the glass transition and the configurational entropy.", "heat_capacity_j_per_g_k": {"100 K": 0.222, "150 K": 0.266, "200 K": 0.287, "250 K": 0.299, "300 K": 0.305, "400 K": 0.313, "500 K": 0.316, "600 K": 0.318}, "vibrational_entropy_at_300_k_j_per_k_and_mole_of_atoms": 41.4, "zero_point_energy_mev_per_atom": 27.0}, "vibrations": {"method": "Our sums over the same harmonic r²SCAN+rVV10 modes and Allen–Feldman diffusivities of our DFT code, with the cells pooled. A participation ratio is 1 where all atoms share a mode's energy equally.", "known_error": "They weren't checked against measurements. In four cells of various glasses, VASP's wavenumbers agreed within about 5 cm⁻¹ (root mean square). So small a cell describes the lowest band poorly, and overstates a localised mode's participation ratio.", "columns": ["per cent of the modes", "their mean diffusivity in mm²/s", "per cent of the conductivity at 300 K", "their mean participation ratio at Γ", "per cent of the infrared intensity at Γ, by the Born charges of cells 1, 3, 4, 5 and 6"], "by_wavenumber_per_cm": {"0 to 20": [3.1, 0.408, 12.5, 0.43, 0.2], "20 to 40": [9.1, 0.267, 23.9, 0.48, 0.8], "40 to 60": [10.3, 0.195, 19.6, 0.46, 1.5], "60 to 80": [10.6, 0.142, 14.6, 0.44, 2.2], "80 to 100": [10.1, 0.11, 10.8, 0.42, 3.0], "100 to 120": [8.2, 0.082, 6.5, 0.38, 3.2], "120 to 140": [5.3, 0.049, 2.4, 0.28, 1.6], "140 to 160": [2.6, 0.017, 0.4, 0.14, 3.4], "160 to 180": [0.8, 0.016, 0.1, 0.06, 2.6], "180 to 200": [2.8, 0.011, 0.3, 0.09, 6.7], "200 to 220": [5.4, 0.03, 1.5, 0.14, 18.4], "220 to 240": [8.4, 0.034, 2.5, 0.19, 20.0], "240 to 260": [7.7, 0.029, 1.9, 0.17, 11.3], "260 to 280": [8.0, 0.027, 1.9, 0.17, 11.3], "280 to 300": [5.3, 0.018, 0.8, 0.11, 8.7], "300 to 320": [2.0, 0.01, 0.2, 0.06, 4.1], "320 to 340": [0.2, 0.003, 0.0, 0.04, 0.9]}}, "dielectric_response": {"method": "Perturbation theory in r²SCAN+rVV10 by our DFT code, on one shifted k-point, with the ions' part from the harmonic modes at Γ. One soft mode can dominate that part in a cell, so these are medians over cells 1, 3, 4, 5 and 6.", "known_error": "These weren't checked against measurements, and defect levels in a quenched cell's gap can inflate them. In 99 chalcogenide cells the electronic constant was a median 6% above that of a method in VASP, and the static one 9%. In cell 3, the program warned that the k-points may be too few for this response.", "electronic_dielectric_constant": 7.39, "static_dielectric_constant": 11.4, "mean_born_charges_e": {"As": 1.78, "Ge": 2.44, "Se": -1.03}}, "run_times": ["r²SCAN+rVV10 relaxation, perturbation theory with a field and Allen–Feldman sums in our DFT code, 5 runs (97 to 103 atoms): 937 to 1,182 s each on 16 vCPUs (AMD EPYC).", "r²SCAN+rVV10 relaxation, perturbation theory and Allen–Feldman sums in our DFT code (103 atoms): 1,192 s on 16 vCPUs (AMD EPYC)."]}